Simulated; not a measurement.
{"formula": "Sc2SbO", "space_group": "Pmmn", "property": "Mössbauer parameters", "of": {"nucleus": "121Sb"}, "method": {"name": "r²SCAN", "program": "dft", "known_error": "In our tests its isomer shifts missed 16 measured ones by 0.5 mm/s on average, and its quadrupole couplings missed 83 measured ones of various elements, three of them Sb's, by 10% in the median."}, "notes": ["The parameters are for atoms at rest. Velocities are for the γ ray of 37.13 keV. The coupling is eQVzz, for the ground level's tabulated quadrupole moment Q of −543 mb (Stone, IAEA, INDC(NDS)-0833, 2021).", "The isomer shift is against InSb, from the density at the nucleus by a straight line that is fitted to the measured shifts of 16 sites. In our tests that line put InSb itself at +0.47 mm/s, and not at zero. How well it ranks similar crystals hasn't been tested.", "Spin–orbit coupling is left out, which can move the gradients at and beside Sb. In our tests it moved some heavy elements' by next to nothing, and Bi's in Bi₂Se₃ by over half."], "caution": "Some of these results are doubtful; see the notes after them.", "values": {"sites": {"Sb": {"isomer_shift_mm_per_s": 1.61, "quadrupole_coupling_mm_per_s": -0.11}}}, "structure": {"origin_choice": 2, "cell": {"a": 4.137, "b": 4.201, "c": 8.295}, "sites": [["Sc", "2a", 0.25, 0.25, 0.1664], ["Sc", "2b", 0.25, 0.75, 0.4939], ["Sb", "2a", 0.25, 0.25, 0.8107], ["O", "2a", 0.25, 0.25, 0.4297]], "relaxed_in": "r²SCAN", "starting_structure": "a calculated one from the Alexandria database"}, "ground_state": {"method": "r²SCAN", "program": "dft", "energy_above_hull_meV_per_atom": 45, "magnetic_order": "none"}, "notes_on_the_results": {"notes": ["At Sb, a coarser mesh of k-points changes the quadrupole coupling by 0.04 mm/s.", "So its gradient, in 10²¹ V/m², isn't given as a value: Vzz = +0.26 along b and η = 0.10.", "By Löwdin's projections, Sb's valence shell holds 1.59 s and 4.12 p electrons, of which the p orbital along the axis of Vzz holds 1.37 electrons, and the two across it 1.37 each on average. These counts move charge from anions to cations, so they compare only between sites with like neighbours, and to about 0.03 electron. In our tests an imbalance of under 0.2 electron followed the gradient poorly. In a few test crystals an s electron was worth about −19 mm/s of shift, and a p electron +1."]}, "run_times": {"this_property": ["r²SCAN single point with electric field gradients, 2 runs (8 atoms): 9 s (1,296 k-points) and 15 s (2,744 k-points) on 16 vCPUs (AMD EPYC).", "r²SCAN single point (8 atoms, 600 k-points): 20 s on 4 vCPUs (AMD EPYC).", "Together these used 7.7 vCPU-minutes."]}}